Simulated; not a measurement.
{"formula": "K2ZnCoF6", "space_group": "P4/mmm", "property": "effective masses", "method": {"name": "r²SCAN+U without spin–orbit coupling or phonons, as the bare bands' conductivity masses, averaged over each edge's carriers at 300 K", "program": "The DFT code and BoltzTraP2 26.3.1"}, "notes": ["A carrier's mass is the harmonic mean over directions.", "The distance to the next band is the least at one k-point, among the states within 0.1 eV of the edge.", "The masses are averaged over magnetic domains.", "The moments are held in their order, which a real crystal may have lost at 300 K. Another order, even of nearly the same energy, can halve or double a heavy mass.", "Values are capped at 50 mₑ. A heavier mass is only rough, and the interpolation's noise can make it far too light.", "These masses can depend strongly on the U, and with the same U two codes differed by a quarter in one of our tests. Real carriers in such a crystal may hop as small polarons, which are left out.", "The remaining notes are on the crystal's structure and ground state.", "In our tests on five chlorides and bromides, the gap in r²SCAN with a U was up to 1.5 eV too narrow. We have tested no fluoride, whose gap may be several eV too narrow.", "r²SCAN+U can choose the wrong magnetic order, or give one to a crystal that really has none."], "caution": "Some of these results are doubtful; see the notes after them.", "structure": {"cell": {"a": 4.056, "c": 8.111}, "sites": [["K", "2g", 0, 0, 0.2494], ["Zn", "1c", 0.5, 0.5, 0], ["Co", "1d", 0.5, 0.5, 0.5], ["F", "2e", 0, 0.5, 0.5], ["F", "2f", 0, 0.5, 0], ["F", "2h", 0.5, 0.5, 0.2487]], "relaxed_in": "r²SCAN+U (U = 2.3 eV on Co)", "starting_structure": "a calculated one, made by putting other elements into a structure from the Materials Project or the Crystallography Open Database and relaxing it with the learned potential PET-OMat"}, "values": {"electron_mass_mₑ": "over 50", "electron_masses_by_direction_mₑ": {"in the ab plane": "over 50", "along c": "over 50"}, "electron_density_of_states_mass_mₑ": 31, "effective_density_of_conduction_states_at_300_K_per_cm3": 4.4e+21, "distance_to_the_next_conduction_band_of_its_spin_eV": 0.28, "hole_mass_mₑ": 18, "hole_masses_by_direction_mₑ": {"in the ab plane": 13, "along c": "over 50"}, "hole_density_of_states_mass_mₑ": 16, "effective_density_of_valence_states_at_300_K_per_cm3": 1.7e+21, "distance_to_the_next_valence_band_of_its_spin_eV": 0.0}, "ground_state": {"method": "r²SCAN+U", "program": "dft", "energy_above_hull_meV_per_atom": 1, "magnetic_order": "antiferromagnetic"}, "notes_on_the_results": {"notes": ["Electrons: 210 mₑ in the ab plane and 850 along c, with a harmonic mean of 280. Their density-of-states mass, with all bands and valleys, is 31.4 mₑ. At the edge's own wavevector, the next band of its spin lies 1.25 eV higher. Among the states within 0.1 eV of the edge, that vertical distance falls to about 0.28 eV.", "Holes: 13.4 mₑ in the ab plane and 70 along c, with a harmonic mean of 18.3. Their density-of-states mass, with all bands and valleys, is 16.5 mₑ. At the edge's own wavevector, the next band of its spin lies 0.03 eV lower. Among the states within 0.1 eV of the edge, that vertical distance falls to zero.", "The magnetic cell is twice as large as the crystal's primitive cell. That folds the bands, so the next band can be the same one, brought from another wavevector."], "on_the_method": {"known_error": "We have no test on magnets or on bands as narrow as its electrons' and holes', whose masses depend strongly on the functional and the U, and whose real carriers often hop as small polarons."}}, "run_times": {"this_property": ["r²SCAN+U single point with band energies, 5 runs (20 atoms, 150 k-points, spin-polarised): from 22 s (bands at 5 k-points) to 92 s (bands at 320 k-points) on 16 vCPUs (Intel Xeon), summing to 5.2 min.", "BoltzTraP2, band interpolation and Boltzmann transport (20 atoms, 8 bands, 185 irreducible k-points): 5 s on 4 vCPUs (AMD EPYC).", "Together these used 84 vCPU-minutes."]}}